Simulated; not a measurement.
{"series": "The hops that limit the travel of guests between the sites in wurtzite AlN, at the charge +2", "what_changes": "the guest", "about": "These values are gathered from the members' own records, and the series may have further members that aren't given here. A pair of members is compared in the methods that have both. The methods disagree on it if two put it in opposite orders, each by more than any stated margin, and it's otherwise too close to tell if one is within that margin. Signs are counted likewise. A percentage is null where the mean size is within the margin. Agreement between methods doesn't show that they're right.", "quantities": [{"quantity": "the migration volume, in Å³", "methods_and_checks": ["Plane-wave PAW DFT, from supercells' stresses, with each method on its own lattice. This kind missed its check against measurements. The main methods missed five measured migration volumes, all small, by 93% of their mean size on average. Only one was in a host with a gap, germanium, where r²SCAN has the right sign but over twice the size. No saddle's anisotropy was checked. A migration volume can depend on the supercell's size, mostly in oxides and Ge. In r²SCAN a larger supercell changed 13 of 77 migration volumes by over 10% and 0.5 Å³, with a median of 19% among those. Ten of them were among the 32 in oxides, and two among the five in Ge."], "members": [{"member": "an interstitial C", "r²SCAN": -4.0, "HSE06": -3.9, "PBEsol": -4.1}, {"member": "an interstitial Ca", "r²SCAN": -1.0, "HSE06": -1.0, "PBEsol": -0.9}, {"member": "an interstitial Hf", "note": "The atom that moves most is Al. In its lowest form the added Hf has taken a site of Al, and the atom between the sites is the Al that it ousted.", "r²SCAN": -0.2, "HSE06": -0.3, "PBEsol": -0.2}, {"member": "an interstitial Mg", "r²SCAN": 1.4, "HSE06": 1.3, "PBEsol": 1.3}, {"member": "an interstitial Mn", "r²SCAN": 2.3, "HSE06": 2.1, "PBEsol": 2.5}, {"member": "an interstitial Mo", "note": "The atom that moves most is Al.", "r²SCAN": 0.5, "HSE06": 0.5, "PBEsol": 0.5}, {"member": "an interstitial Ni", "r²SCAN": 5.4, "HSE06": 5.5, "PBEsol": 5.8}, {"member": "an interstitial Ru", "r²SCAN": 6.7, "HSE06": 6.3, "PBEsol": 6.4}, {"member": "an interstitial Ta", "note": "The atom that moves most is Al. In its lowest form the added Ta has taken a site of Al, and the atom between the sites is the Al that it ousted.", "r²SCAN": -0.6, "HSE06": -0.5, "PBEsol": -0.4}, {"member": "an interstitial W", "r²SCAN": 6.7, "HSE06": 6.8, "PBEsol": 7.0}, {"member": "an interstitial Zn", "r²SCAN": 3.1, "HSE06": 3.0, "PBEsol": 3.0}, {"member": "an interstitial Zr", "note": "The atom that moves most is Al. In its lowest form the added Zr has taken a site of Al, and the atom between the sites is the Al that it ousted.", "r²SCAN": -2.6, "HSE06": -2.7, "PBEsol": -2.8}, {"member": "an interstitial vanadium", "r²SCAN": 5.0, "HSE06": 5.0, "PBEsol": 5.3}], "agreement": {"margin": 0.7, "all methods": {"on_each_member's_sign": {"agree": 10, "disagree": 0, "too_close_to_tell": 3}, "on_each_pair's_order": {"agree": 70, "disagree": 0, "too_close_to_tell": 8}}, "HSE06 against r²SCAN": {"on_each_member's_sign": {"agree": 10, "disagree": 0, "too_close_to_tell": 3}, "on_each_pair's_order": {"agree": 72, "disagree": 0, "too_close_to_tell": 6}, "mean_difference": -0.0462, "mean_absolute_difference_as_percent_of_the_mean_size": 3.5, "mean_absolute_difference_in_changes_between_members_as_percent_of_their_mean_size": 3.8}, "PBEsol against r²SCAN": {"on_each_member's_sign": {"agree": 10, "disagree": 0, "too_close_to_tell": 3}, "on_each_pair's_order": {"agree": 70, "disagree": 0, "too_close_to_tell": 8}, "mean_difference": 0.0538, "mean_absolute_difference_as_percent_of_the_mean_size": 5.8, "mean_absolute_difference_in_changes_between_members_as_percent_of_their_mean_size": 6.1}}}]}